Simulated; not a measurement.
{"formula": "Ga2SiS", "space_group": "I-42d", "property": "point defect", "of": {"defect": "interstitial S"}, "method": {"name": "HSE06 supercell at one k-point, with the atoms held where r²SCAN left them after a search in PBEsol, and corrected for its size", "program": "VASP 6.6.1, with our DFT code for the band gap and the permittivities, and pydefect 0.10.1 for the correction"}, "notes": ["Charges from 0 to −2 were calculated, in a supercell of 48 atoms whose images lie 10.4 Å apart. There, at one mean-value k-point, away from Γ, VASP relaxed nine defect structures with PBEsol, and then, with r²SCAN, the best at each charge that the defect held. A relaxation stops, often at its first step in the second functional, once it is predicted to gain under 4 meV more in the first or 8 meV in the second, and that gain is counted. One that runs out of steps may have up to 50 meV left. The size correction (after Kumagai and Oba) uses a static permittivity of 13.5 to 14.8 by axis.", "Only its likeliest places were calculated, so a lower one may have been missed. Only the nearest neighbours are listed, so longer bonds may be left out.", "The remaining notes are on the crystal's structure and ground state.", "The gap in r²SCAN is typically 20 to 30% too narrow, by our tests."], "caution": "Some of these results are doubtful; see the notes after them.", "structure": {"cell": {"a": 5.536, "c": 11.236}, "sites": [["Ga", "8d", 0.2392, 0.25, 0.125], ["Si", "4a", 0, 0, 0], ["S", "4b", 0, 0, 0.5]], "relaxed_in": "r²SCAN", "starting_structure": "a calculated one from the Alexandria database"}, "values": {"host_band_gap_eV": 2.12, "stable_charges": [0, -2], "further_charges_may_be_stable": true, "transition_levels": [{"charges": "0/-2", "above_valence_band_eV": 1.87, "below_conduction_band_eV": 0.24}]}, "ground_state": {"method": "r²SCAN", "program": "our DFT code", "energy_above_hull_meV_per_atom": 51, "magnetic_order": "none"}, "notes_on_the_results": {"notes": ["VASP then ran HSE06 on three of the defect's structures and on the perfect cell, with the atoms held. Those are the states that were stable in r²SCAN or might become so, and the hybrid hasn't tested any other charge. The valence-band top is the perfect cell's highest level, moved by r²SCAN's step from its k-point to the true top, and the gap of 2.1 eV is HSE06's by our DFT code.", "As the Fermi level rises through the gap, the defect's charge goes from 0 to −2. (0/−2) lies 1.87 eV above the valence-band top and 0.24 eV below the conduction-band bottom. It takes more than one electron at once (negative U), and there the charge −1 lies 0.11 eV higher. No positive state was found to be stable in the gap.", "Counting from the valence-band top, the study from r²SCAN's energies, in the same gap, has (0/−2) at 1.82 eV.", "At a charge of −2, it has 3 Ga at 2.23 to 2.37 Å. At a charge of 0, it has 1 Si at 2.14 Å and 1 Ga at 2.18 Å.", "No run was made at a positive charge, since the search stops where PBEsol shows no level of the defect's own for more holes, so such a state isn't ruled out. That near the conduction-band bottom, and at so high a charge, (0/−2) may not lie in the gap at all, given the error of the correction for the cell's size."], "on_the_method": {"known_error": "This sort of defect wasn't checked systematically, but donors' levels deeper than 0.1 eV were 0.3 eV from measured ones on average, and anion vacancies' 0.5 eV."}}, "run_times": {"this_property": ["Our DFT code, r²SCAN single point (8 atoms, 75 k-points): 6 s on 4 vCPUs (AMD EPYC).", "Our DFT code, HSE06 single point with band energies (8 atoms, 75 k-points, bands at 2 k-points): 42 s on 16 vCPUs (AMD EPYC).", "Our DFT code, r²SCAN single point with band energies (8 atoms, 147 k-points, bands at 4 k-points): 6 s on 4 vCPUs (Intel Xeon 6975P-C).", "Our DFT code, r²SCAN DFPT Γ-point phonons, permittivity and Born charges with their ground state (8 atoms, 5×5×5 k-mesh, 9×9×9 k-mesh for the density and further k-points of its own for the field's response): 46 s on 16 vCPUs (AMD EPYC).", "pydefect, finite-size charge corrections, 16 runs: 2 to 7 s each on 4 vCPUs, summing to 45 s.", "Its runs, timed or not, include those on the perfect crystal, and the semilocal search for the defect's structures."]}}